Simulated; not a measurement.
{"formula": "Co3Ga2Ge2", "space_group": "Immm", "property": "plasma frequency and Fermi velocity", "method": {"name": "r²SCAN", "program": "The DFT code and BoltzTraP2 26.3.1", "known_error": "In our tests on 28 metals, its plasma frequencies missed the measured ones by 13% in the median and were mostly too high, most of all in the magnets Fe and FeSn, at 1.7 and 2.6 times the measured."}, "notes": ["BoltzTraP2 interpolated the bands from 363 irreducible k-points. The sums over the Fermi surface are at 300 K, without spin–orbit coupling. The plasma frequency is Drude's, unscreened. All electrons are taken to have one mean free path λ, which isn't calculated. Correlations that make electrons heavier are left out.", "These are the figures of the magnetic order that is given, and can change much with that order.", "The remaining notes are on the crystal's structure and ground state.", "r²SCAN puts the magnetic metals Cr, Fe and Co too low in energy beside many of their compounds, so one that has been made can seem unstable, most of all where that element is among its competing phases.", "r²SCAN can give a metal moments that are too large, or that the real one lacks, and can choose the wrong order."], "values": {"plasma_frequency_eV": 4.81, "rms_fermi_velocity_1e5_m_per_s": 5.48, "resistivity_times_mean_free_path_1e-16_ohm_m2": 12.3, "lowest_plasma_frequency_eV": 3.2, "highest_plasma_frequency_eV": 5.55, "resistivity_times_mean_free_path_along_best_axis_1e-16_ohm_m2": 9.54, "resistivity_times_mean_free_path_along_worst_axis_1e-16_ohm_m2": 28.1, "spin_polarisation_of_current_percent": 27}, "structure": {"cell": {"a": 3.947, "b": 4.059, "c": 11.35}, "sites": [["Co", "2a", 0, 0, 0], ["Co", "4i", 0, 0, 0.2396], ["Ga", "4j", 0.5, 0, 0.3833], ["Ge", "4j", 0.5, 0, 0.1244]], "relaxed_in": "r²SCAN", "starting_structure": "a calculated one from the Alexandria database"}, "ground_state": {"method": "r²SCAN", "program": "dft", "energy_above_hull_meV_per_atom": 57, "magnetic_order": "ferromagnetic"}, "notes_on_the_results": {"notes": ["The plasma frequency is 5.55 eV along a, 5.32 along b and 3.20 along c, with a root mean square of 4.81.", "The resistivity times λ is 9.54 × 10⁻¹⁶ Ω m² along a, 9.64 along b and 28.1 along c, with a harmonic mean of 12.3.", "The mean plasma frequency is 3.83 eV for the majority spin and 2.90 eV for the minority spin, which add in squares. In these sums the two spins have 0.18 and 0.20 states per eV and atom, with root-mean-square velocities of 6.31 and 4.59 × 10⁵ m/s. With one relaxation time, the current's spin polarisation is 27%, in favour of the majority spin."]}, "run_times": {"this_property": ["r²SCAN single point with band energies, 3 runs (7 atoms, 1,152 k-points, spin-polarised): from 17 s (bands at 143 k-points) to 20 s (bands at 363 k-points) on 16 vCPUs (AMD EPYC), summing to 56 s.", "BoltzTraP2, band interpolation and Boltzmann transport, 2 runs (7 atoms, 10 bands): 9 s (363 irreducible k-points) and 11 s (143 irreducible k-points) on 4 vCPUs (AMD EPYC).", "Together these used 16 vCPU-minutes."]}}